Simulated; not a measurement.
{"property": "adsorption energy beyond DFT", "adsorbate": "pyridine", "adsorbate_name": "pyridine", "adsorbate_formula": "C5H5N", "surface": "dried amorphous SiO₂, with strained, exposed Si and 1.4 free OH per nm²", "series": ["Adsorption of aromatic rings on dried amorphous SiO₂, with strained, exposed Si and 1.4 free OH per nm², changing the ring", "Adsorption of pyridine on amorphous SiO₂, changing how the surface is ended"], "definition": "The energy of the slab with one adsorbate, less those of the relaxed clean slab and the free adsorbate, so that a negative one means binding. It has no zero-point, thermal or spin–orbit term.", "slab": "The slab was cut from a glass that the learned potential PET-MAD-S 1.6 quenched from the melt, and that r²SCAN+rVV10 relaxed to zero stress. Its lower part is held, and the cut bonds there are capped with H or OH. That potential chose which silanols to condense, and annealed the top, and r²SCAN+rVV10 then chose among several forms. Its cell has 58 O, 29 Si and 8 H, and one adsorbate on one side, which is 0.69 per nm².", "structures": "A value beyond DFT is from single points on r²SCAN+rVV10's lattice and structures, and not at its own minimum. The structure with the adsorbate is the lowest found in which it stays whole, from poses that learned potentials proposed. Its N is bonded to 1 Si of the surface.", "methods": {"RPA": "Exact exchange and the RPA's correlation on PBEsol's orbitals, with PAW, cutoffs of 570 eV for the orbitals and 200 eV for the response, and the DFT code's own corrections for that cutoff and for the mesh. It takes the whole slab, without spin, in a cell 24 Å high, with the Γ point, and the free adsorbate in a box. rSE adds renormalised single excitations.", "CCSD(T)-corrected": "The slab's value in RPA+rSE, plus CCSD(T)'s less RPA+rSE's on the slab's atoms that lie round the adsorbate, which are cut alike from the clean slab. With H on their 17 cut bonds they make a cluster of 2 separate pieces, H16O10Si8 and H2O. CCSD(T) is MP2, extrapolated from triple- and quadruple-zeta sets with half of the counterpoise correction, plus its difference from MP2 in the smaller set, with frozen cores, frozen natural orbitals and a tolerance of 1 meV. The sets are correlation-consistent, with diffuse functions on N and O. The cluster's RPA is extrapolated like its MP2, and its functionals take the larger set.", "the functionals": "Plane-wave PAW DFT, with a dipole correction and Gaussian smearing of 0.01 eV, extrapolated to none. r²SCAN+rVV10 relaxed the slabs at a cutoff of 570 eV with the Γ point. rev-vdW-DF2, RPBE-D3, HSE06-D3 and ωB97M-V are self-consistent single points on those structures, at 510 eV (570 for ωB97M-V). D3 is the dftd3 library's, with zero damping for RPBE and Becke–Johnson damping for HSE06. The free adsorbate is in a box, at Γ, relaxed from a conformer that the learned potential OrbMol chose. The DFT code's cutoffs are the middle of a smooth edge, and its single points have its search for lower electronic states. The slab's runs have no spin, and that with the adsorbate was tested for a magnetic state."}, "known_errors": {"beyond DFT": "Against 14 measured energies of small molecules on hydroxylated silica, CCSD(T)-corrected erred by 0.43 eV (79%) on average, nearly all by binding too strongly, which missed our marks; r²SCAN+rVV10 erred by 0.51 eV (95%) in the same cases. All but one set a powder against the best site of one patch of glass, which is a hollow or a strained Si. In tests of convergence alone, a finer mesh or a higher response cutoff moved the RPA by 0.01 eV (1%) on average. A larger cluster moved the corrected value by 0.01 eV (1%). It also keeps the difference between RPA+rSE in plane waves and in Gaussians, which was 0.02 eV (2%) on average and 0.09 eV at most.", "the functionals": "Against 14 measured energies of small molecules on hydroxylated silica, r²SCAN+rVV10 failed our check. It missed them by 0.51 eV on average (95% of their mean), mostly binding too strongly, and changes between like cases by 0.30 eV (326%). The other methods' errors in the energies were 83% in rev-vdW-DF2, 78% in RPBE-D3, 101% in HSE06-D3 and 93% in ωB97M-V. All but one of those cases set a powder against the best site of a small patch of glass, which has deep hollows and strained Si. They leave out additions across a Si–O bond, by a rule made after the first results. On quartz, the one crystal, r²SCAN+rVV10's error was 5%. In 76 adsorptions of molecules on silicon and, less often, its oxide and nitride, mostly weak ones, the mean differences from our values corrected to CCSD(T) were 8% (0.05 eV) for r²SCAN+rVV10, 10% for rev-vdW-DF2, 12% for ωB97M-V, 15% for RPBE-D3 and 17% for HSE06-D3. In 70 random cases, two searches that were at least as thorough as this one differed by over 0.05 eV in five (by up to 1.2 eV, or about 50%), and in a sixth only one of them found a minimum with the molecule whole. So a lower structure is missed in a few per cent or more. In 25 cases, 1.3 to 2 times the area moved the energy by 0.02 eV on average (1%), and 0.19 at most. In 27 cases on nine crystalline faces, a slab half as thick again moved it by 0.01 eV on average (1%) and 0.08 at most, but on rutile TiO₂(110) the thickness moved it by up to 0.3 eV (12%). "}, "notes": ["This is one patch of 1.5 nm² of one glass, whose sites differ from each other and from other patches'. It has strained small rings, and hollows about 5 Å deep. Its two silanols are a vicinal pair, with no hydrogen bond. One top Si is strongly flattened, and may be unusually reactive.", "The energies here count from a higher, metastable form."], "by_how_much_each_binds_more_than_that_CCSD(T)_value_percent": {"RPA+rSE": 2, "RPA": -5, "r²SCAN+rVV10": 1, "rev-vdW-DF2": -4, "RPBE-D3": -10, "HSE06-D3": 1, "ωB97M-V": 0}, "parts_of_RPA+rSE_eV": {"without_correlation": -0.89, "RPA_correlation": -0.85, "single_excitations": -0.12}, "the_cluster": {"adsorption_energy_on_it_alone_eV": {"r²SCAN+rVV10": -1.47, "ωB97M-V": -1.42, "Hartree–Fock": -0.81, "MP2": -1.48, "RPA": -1.33, "RPA+rSE": -1.46, "CCSD(T)": -1.43}, "the_slab's_CCSD(T)_value_with_r²SCAN+rVV10_in_place_of_RPA+rSE_eV": -1.81, "whole_counterpoise_correction_of_extrapolated_MP2_eV": 0.018, "largest_T1_diagnostic": 0.013, "structure": {"about": "In Å, with z along the outward normal. The cluster's last 17 H are its caps.", "adsorbate": ["C 0.00 0.00 0.00", "C -0.65 -1.10 -0.55", "C -1.31 -0.96 -1.75", "N -1.36 0.22 -2.38", "C -0.75 1.30 -1.85", "C -0.05 1.22 -0.67", "H 0.54 -0.09 0.93", "H -0.63 -2.07 -0.06", "H -1.81 -1.78 -2.24", "H -0.85 2.22 -2.42", "H 0.44 2.10 -0.28"], "cluster": ["Si -4.30 -0.57 -6.74", "Si -1.12 2.07 -6.41", "O -3.52 0.82 -6.43", "O 0.97 -0.33 -5.97", "Si -0.07 -1.51 -5.55", "O -5.57 -0.40 -5.74", "O 0.88 -2.70 -4.95", "O -1.16 1.33 -4.99", "O -1.27 -1.04 -4.55", "Si -5.31 -0.11 -4.12", "Si -2.19 0.35 -4.07", "Si -3.39 5.59 -3.71", "Si -4.27 2.62 -3.86", "Si 1.82 -3.64 -4.04", "O -5.45 1.45 -3.57", "O -2.92 1.83 -3.56", "O -3.70 -0.49 -3.90", "O -4.00 4.13 -3.23", "O 0.45 5.02 -2.56", "H 1.38 5.16 -2.35", "H -4.53 -0.74 -8.19", "H -3.42 -1.72 -6.38", "H -1.19 1.01 -7.45", "H 0.11 2.89 -6.57", "H -2.28 2.95 -6.68", "H -3.74 1.74 -6.56", "H 1.87 -0.06 -6.15", "H -0.70 -2.08 -6.77", "H -6.42 -0.94 -3.60", "H -3.53 5.75 -5.18", "H -1.97 5.88 -3.35", "H -4.13 6.65 -2.99", "H -4.63 2.96 -5.26", "H 2.94 -2.76 -3.61", "H 0.82 -4.33 -3.19", "H 2.50 -4.82 -4.63", "H 0.05 5.70 -3.11"]}}, "run_times": ["r²SCAN+rVV10 and ωB97M-V on capped clusters or the free adsorbate, in a quadruple-zeta basis, in the DFT code (48 atoms): 14 s on one H200.", "r²SCAN+rVV10 and ωB97M-V on capped clusters or the free adsorbate, in a quadruple-zeta basis, in the DFT code (11 atoms): 5 s on 16 vCPUs (AMD EPYC).", "MP2 on capped clusters or the adsorbate, in triple- and quadruple-zeta bases, in the DFT code (48 atoms): 180 s on one H200.", "MP2 on capped clusters or the adsorbate, in triple- and quadruple-zeta bases, in the DFT code (11 atoms): 6 s on 16 vCPUs (AMD EPYC).", "the RPA on PBEsol's orbitals, for capped clusters or the adsorbate, in triple- and quadruple-zeta bases, in the DFT code (48 atoms): 147 s on one H200.", "the RPA on PBEsol's orbitals, for capped clusters or the adsorbate, in triple- and quadruple-zeta bases, in the DFT code (11 atoms): 7 s on 16 vCPUs (AMD EPYC).", "CCSD(T) on capped clusters or the free adsorbate, in a triple-zeta basis, in the DFT code (48 atoms): 47 s on one H200.", "CCSD(T) on capped clusters or the free adsorbate, in a triple-zeta basis, in the DFT code (11 atoms): 15 s on 16 vCPUs (AMD EPYC).", "the RPA on PBEsol's orbitals, in the DFT code, 2 runs (95 to 106 atoms): 83 to 92 s each on one H200.", "the RPA on PBEsol's orbitals, for the free adsorbate, in the DFT code (11 atoms): 29 s on one H200."]}